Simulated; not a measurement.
{"formula": "Al4GeO8", "space_group": "C2/m", "property": "point defect", "of": {"defect": "interstitial H"}, "method": {"name": "DD-RSH-CAM supercell at one k-point, with the atoms held where r²SCAN left them after a search in PBEsol, and corrected for its size", "program": "VASP 6.6.1, with our DFT code for the band gap and the permittivities, and pydefect 0.10.1 for the correction", "known_error": "Hydrogen's levels were 0.13 eV from measured ones on average in eight semiconductors, though in wide gaps it came out deep where a shallow state is also seen."}, "notes": ["Charges from +1 to −1 were calculated, in a supercell of 104 atoms whose images lie 10.8 Å apart. There, at one mean-value k-point, away from Γ, VASP relaxed eleven defect structures with PBEsol, and then, with r²SCAN, the best at each charge that the defect held. A relaxation stops, often at its first step in the second functional, once it is predicted to gain under 4 meV more in the first or 8 meV in the second, and that gain is counted. One that runs out of steps may have up to 50 meV left. The size correction (after Kumagai and Oba) uses a static permittivity of 7.5 to 9.0 by axis.", "VASP then ran DD-RSH-CAM on four of the defect's structures and on the perfect cell, with the atoms held. Those are the states that were stable in r²SCAN or might become so, and the hybrid hasn't tested any other charge. The valence-band top is the perfect cell's highest level, moved by r²SCAN's step from its k-point to the true top, and the gap of 8.1 eV is DD-RSH-CAM's by our DFT code. DD-RSH-CAM's share of exact exchange falls from 100% at short range to 33% at long range, which is the inverse of the crystal's electronic permittivity, and is half way between at 0.3 Å.", "Only its likeliest places were calculated, so a lower one may have been missed. Only the nearest neighbours are listed, so longer bonds may be left out.", "In our tests on nine oxides of Zn, Cd or main-group metals, DD-RSH-CAM's gap was always wider than the measured one, by 0.7 eV on average. So this gap may be too wide, and levels may lie nearer one edge or both than is given.", "The remaining notes are on the crystal's structure and ground state.", "The gap in r²SCAN is typically 20 to 30% too narrow, by our tests."], "structure": {"cell": {"a": 11.731, "b": 2.911, "c": 9.144, "beta": 124.61}, "sites": [["Al", "4i", 0.2396, 0, 0.6357], ["Al", "4i", 0.4622, 0, 0.2856], ["Ge", "2a", 0, 0, 0], ["O", "4i", 0.1072, 0, 0.69], ["O", "4i", 0.1651, 0, 0.2205], ["O", "4i", 0.3557, 0, 0.5403], ["O", "4i", 0.4386, 0, 0.0773]], "relaxed_in": "r²SCAN", "starting_structure": "a calculated one, made by putting other elements into a structure from the Materials Project or the Crystallography Open Database and relaxing it with the learned potential PET-OMat"}, "values": {"host_band_gap_eV": 8.14, "stable_charges": [1, -1], "transition_levels": [{"charges": "+1/-1", "above_valence_band_eV": 6.03, "below_conduction_band_eV": 2.11}]}, "ground_state": {"method": "r²SCAN", "program": "our DFT code", "energy_above_hull_meV_per_atom": 16, "magnetic_order": "none"}, "notes_on_the_results": {"notes": ["As the Fermi level rises through the gap, the defect's charge goes from +1 to −1. (+1/−1) lies 6.03 eV above the valence-band top and 2.11 eV below the conduction-band bottom. It takes more than one electron at once (negative U), and there the charge 0 lies 1.00 eV higher.", "Counting from the valence-band top, the study from r²SCAN's energies, in HSE06's gap of 5.9 eV, has (+1/−1) at 4.48 eV. That puts (+1/−1) 1.46 eV below HSE06's conduction-band bottom.", "At a charge of +1, it has 1 O at 0.99 Å. At a charge of −1, it has 1 Al at 1.51 Å, and one Al atom has moved 1.2 Å towards it."]}, "run_times": {"this_property": ["Our DFT code, r²SCAN DFPT permittivity and Born charges with their ground state (13 atoms, 80 k-points, further k-points of its own for the field's response): 10 s on 16 vCPUs (AMD EPYC).", "Our DFT code, RPA@r²SCAN dielectric matrix at one q-point with its ground state (13 atoms, 5 k-points, 1,153 empty bands, 150 eV screening cutoff): 9 s on 16 vCPUs (AMD EPYC).", "Our DFT code, DD-RSH-CAM single point (13 atoms, 48 k-points): 17 s on 16 vCPUs (Intel Xeon Platinum 8488C).", "Our DFT code, DD-RSH-CAM's screened stand-in single point with band energies (13 atoms, 48 k-points, bands at 1 k-point): 33 s on 16 vCPUs (Intel Xeon).", "Our DFT code, r²SCAN single point (13 atoms, 80 k-points): 5 s on 4 vCPUs (Intel Xeon).", "Our DFT code, HSE06 single point with band energies (13 atoms, 48 k-points, bands at 1 k-point): 23 s on 16 vCPUs (Intel Xeon).", "Our DFT code, r²SCAN single point with band energies (13 atoms, 144 k-points, bands at 4 k-points): 9 s on 4 vCPUs (Intel Xeon Platinum 8488C).", "Our DFT code, r²SCAN DFPT Γ-point phonons, permittivity and Born charges with their ground state (13 atoms, 80 k-points, further k-points of its own for the field's response): 13 s on 16 vCPUs (AMD EPYC).", "pydefect, finite-size charge corrections, 17 runs: 2 to 3 s each on 4 vCPUs (AMD EPYC), summing to 38 s.", "Its runs, timed or not, include those on the perfect crystal, and the semilocal search for the defect's structures."]}}